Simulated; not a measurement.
{"formula": "Y3CoAl", "space_group": "C2/m", "property": "orbital make-up of the electronic states", "method": {"name": "r²SCAN, with Löwdin's projections of the states", "program": "our DFT code", "known_error": "In our tests on 61 crystals, our DFT code and VASP agreed within 0.05 eV on a centre and 1 point on a share nine times in ten, but another choice of orbitals often changes a share by 10 to 60% of itself, and typically moves a centre by 0.1 eV, or by 0.3 for an early metal's d and 0.7 for a metal's p."}, "notes": ["Our DFT code projects the states on free atoms' orbitals, made orthogonal by Löwdin's method, and our own script averages over energy, so counts and shares are approximate.", "A shell's centre is the mean energy of the middle 80% of its filled states, over all its element's atoms, and its marks are the means around their 10% and 90% points. Its count includes its share of the bonds, so a formally empty shell has one too.", "Energies are from the Fermi level, and states are counted down to −12 eV, or −17 for Y 4d and Al 3p. A shell may have gaps between its marks, so its centre is a mean and needn't be a level. Weight in a distant band can pull a mark far out, and the centre too.", "Densities of states are of both spins, and are converged to about 5%, except beside narrow peaks and in dips. Those at the Fermi level are averaged over about 0.1 eV, so beside a steep edge they take in its tail.", "The rest of the states lies in shells that aren't named, such as most elements' outer s, or in no orbital, as between the atoms. Most metals' empty p shells aren't projected on, so their neighbours' counts and shares take in part of that weight.", "The d shell of Y is wide enough to take in part of the neighbours' states, so its weight in the filled states and at the Fermi level can be too high.", "The remaining notes are on the crystal's structure and ground state.", "r²SCAN puts the magnetic metals Cr, Fe and Co too low in energy beside many of their compounds, so one that has been made can seem unstable, most of all where that element is among its competing phases.", "r²SCAN can give a metal moments that are too large, or that the real one lacks, and can choose the wrong order."], "values": {"filled_shells": {"Y 4d": {"electrons_per_atom": 2.0, "centre_eV": -1.46, "lower_mark_eV": -3.5, "upper_mark_eV": -0.3}, "Co 3d": {"electrons_per_atom": 7.9, "centre_eV": -1.83, "lower_mark_eV": -3.0, "upper_mark_eV": -0.7}, "Al 3p": {"electrons_per_atom": 2.5, "centre_eV": -1.7, "lower_mark_eV": -4.2, "upper_mark_eV": -0.4}}, "states_at_the_fermi_level_per_eV_per_atom": 0.67, "mean_states_per_eV_per_atom_in_ranges_from_the_fermi_level": {"−1.5 to 0 eV": 1.09, "−0.3 to 0 eV": 0.81, "0 to 0.3 eV": 0.77, "0 to 1.5 eV": 1.0}, "shares_at_the_fermi_level_percent": {"Y 4d": 61, "Co 3d": 17, "Al 3p": 9, "the rest": 13}, "states_at_the_fermi_level_per_eV_per_atom_of_its_element": {"Y 4d": 0.69, "Co 3d": 0.56, "Al 3p": 0.31}}, "structure": {"cell": {"a": 10.072, "b": 6.352, "c": 8.623, "beta": 115.81}, "sites": [["Y", "4i", 0.0199, 0, 0.2276], ["Y", "4i", 0.2986, 0, 0.6702], ["Y", "4i", 0.3147, 0, 0.1333], ["Co", "4g", 0, 0.32, 0], ["Al", "4h", 0, 0.2944, 0.5]], "relaxed_in": "r²SCAN", "starting_structure": "a calculated one from the Alexandria database"}, "ground_state": {"method": "r²SCAN", "program": "our DFT code", "energy_above_hull_meV_per_atom": 90, "magnetic_order": "antiferromagnetic"}, "notes_on_the_results": {"notes": ["Within 1.5 eV of the Fermi level the density of states, per eV and atom and averaged over about 0.1 eV, is highest (1.44) at −1.10 eV. It stays above half of that from −2.63 to −0.03 eV, which reaches beyond those 1.5 eV. Within 1.5 eV of the Fermi level it is lowest (0.67) at the Fermi level."]}, "run_times": {"this_property": ["Our DFT code, r²SCAN single point with density of states (20 atoms, 147 k-points, 720-point k-mesh for the density of states, spin-polarised): 5.7 min on 16 vCPUs (AMD EPYC)."]}}